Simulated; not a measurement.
{"formula": "Li2SbAsS4", "space_group": "Imma", "property": "electric field gradients and quadrupole couplings", "method": {"name": "r²SCAN", "program": "dft", "known_error": "In our tests on 74 crystals, 83 quadrupole couplings of various elements lay typically 10% from the measured ones, and within 25% four times in five, though small ones can be far off."}, "notes": ["The gradients are for atoms at rest. Vzz is the tensor's principal value of largest size. A coupling is the size of eQVzz/h, for the isotope's tabulated quadrupole moment Q (Stone, IAEA, INDC(NDS)-0833, 2021). A site's number counts its element's sites in the structure's order.", "Spin–orbit coupling is left out, which can move the gradients at and beside Sb. In our tests it moved some heavy elements' by next to nothing, and Bi's in Bi₂Se₃ by over half.", "The remaining notes are on the crystal's structure and ground state.", "The gap in r²SCAN is typically 20 to 30% too narrow, by our tests."], "values": {"sites": {"Li1": {"Vzz_1e21_V_per_m2": -0.014, "asymmetry": 0.77, "isotope": "7Li", "quadrupole_coupling_size_MHz": 0.013, "highest_NQR_line_MHz": 0.007}, "Li2": {"Vzz_1e21_V_per_m2": 0.016, "asymmetry": 0.41, "isotope": "7Li", "quadrupole_coupling_size_MHz": 0.015, "highest_NQR_line_MHz": 0.008}, "Sb": {"Vzz_1e21_V_per_m2": -1.8, "asymmetry": 0.26, "isotope": "121Sb", "quadrupole_coupling_size_MHz": 23.6, "highest_NQR_line_MHz": 7.0}, "As": {"Vzz_1e21_V_per_m2": -1.28, "asymmetry": 0.58, "Vzz_axis": "at 50° to its shortest bond (to S)", "isotope": "75As", "quadrupole_coupling_size_MHz": 9.66, "highest_NQR_line_MHz": 5.09}, "S1": {"Vzz_1e21_V_per_m2": -2.38, "asymmetry": 0.38, "isotope": "33S", "quadrupole_coupling_size_MHz": 4.0, "highest_NQR_line_MHz": 2.04}, "S2": {"Vzz_1e21_V_per_m2": 2.34, "asymmetry": 0.37, "isotope": "33S", "quadrupole_coupling_size_MHz": 3.92, "highest_NQR_line_MHz": 2.01}}}, "structure": {"cell": {"a": 7.501, "b": 7.644, "c": 10.695}, "sites": [["Li", "4a", 0, 0, 0], ["Li", "4c", 0.25, 0.25, 0.25], ["Sb", "4b", 0, 0, 0.5], ["As", "4d", 0.25, 0.25, 0.75], ["S", "8h", 0, 0.0114, 0.7547], ["S", "8i", 0.241, 0.25, 0.9945]], "relaxed_in": "r²SCAN", "starting_structure": "a calculated one from the Alexandria database"}, "ground_state": {"method": "r²SCAN", "program": "dft", "energy_above_hull_meV_per_atom": 93, "magnetic_order": "none"}, "notes_on_the_results": {"notes": ["By Löwdin's projections, As's p orbital along the axis of Vzz holds 0.84 electrons, and the two across it 0.82 each on average. These counts move charge from anions to cations, so they compare only between sites with like neighbours, and to about 0.03 electron. In our tests an imbalance of under 0.2 electron followed the gradient poorly."]}, "run_times": {"this_property": ["r²SCAN single point with electric field gradients (16 atoms, 5×5×5 k-mesh): 31 s on 4 vCPUs (Intel Xeon).", "r²SCAN single point (16 atoms, 5×5×5 k-mesh): 34 s on 4 vCPUs (Intel Xeon).", "Together these used 4.3 vCPU-minutes."]}}